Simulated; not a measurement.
{"formula": "C14H14N12O6Zn", "space_group": "P-1", "property": "point defect", "of": {"defect": "Zn vacancy"}, "method": {"name": "r²SCAN+rVV10 supercell at one k-point, searched from several starting structures in PBEsol, corrected for its size, and set against HSE06's band edges", "program": "VASP 6.6.1, with our DFT code for the band edges and the permittivity, and pydefect 0.10.1 for the correction"}, "notes": ["Charges from +2 to −2 were calculated, in a supercell of 141 atoms whose images lie 11.2 Å apart. There, at one mean-value k-point, away from Γ, VASP relaxed 14 defect structures with PBEsol, and then, with r²SCAN+rVV10, the best at each charge that the defect held. A relaxation stops, often at its first step in the second functional, once it is predicted to gain under 4 meV more in the first or 8 meV in the second, and that gain is counted. One that runs out of steps may have up to 50 meV left. The size correction (after Kumagai and Oba) uses a static permittivity of 3.0 to 4.7 by axis.", "Only the nearest neighbours are listed, so longer bonds may be left out.", "The remaining notes are on the crystal's structure and ground state.", "The gap in r²SCAN+rVV10 is typically 20 to 30% too narrow, by our tests."], "caution": "Some of these results are doubtful; see the notes after them.", "values": {"stable_charges": null, "transition_levels": null, "formation_energy_with_fermi_level_at_valence_band_top_eV": null, "formation_energy_with_fermi_level_in_mid_gap_eV": null}, "structure": {"cell": {"a": 7.336, "b": 7.934, "c": 8.598, "alpha": 90.79, "beta": 95.72, "gamma": 115.65}, "sites": [["Zn", "1a", 0, 0, 0], ["C", "2i", 0.1553, 0.2563, 0.4936], ["C", "2i", 0.1636, 0.8841, 0.7275], ["C", "2i", 0.1699, 0.7959, 0.5887], ["C", "2i", 0.1616, 0.164, 0.3561], ["C", "2i", 0.1993, 0.5989, 0.1982], ["C", "2i", 0.2153, 0.7873, 0.1438], ["C", "2i", 0.3308, 0.3354, 0.6133], ["O", "2i", 0.0553, 0.7741, 0.0635], ["O", "2i", 0.3107, 0.1684, 0.0032], ["O", "2i", 0.3739, 0.9328, 0.1838], ["N", "2i", 0.0106, 0.723, 0.4793], ["N", "2i", 0.0029, 0.0973, 0.245], ["N", "2i", 0.3517, 0.4566, 0.7333], ["N", "2i", 0.3931, 0.6037, 0.2583], ["N", "2i", 0.4735, 0.5074, 0.1868], ["N", "2i", 0.491, 0.2967, 0.6158], ["H", "2i", 0.0993, 0.5625, 0.2908], ["H", "2i", 0.1335, 0.4911, 0.1021], ["H", "2i", 0.2944, 0.9428, 0.8153], ["H", "2i", 0.2948, 0.1446, 0.3349], ["H", "2i", 0.3067, 0.7837, 0.5658], ["H", "2i", 0.359, 0.2957, 1.0497], ["H", "2i", 0.3649, 0.1005, 0.0764]], "relaxed_in": "r²SCAN+rVV10", "starting_structure": "a measured one from the Crystallography Open Database"}, "ground_state": {"method": "r²SCAN+rVV10", "program": "our DFT code", "energy_above_hull_meV_per_atom": 254, "magnetic_order": "none"}, "notes_on_the_results": {"notes": ["The band edges are HSE06's, by our DFT code, 4.1 eV apart. Aligned by the mean electrostatic potential, HSE06's valence-band top lies 0.68 eV below r²SCAN+rVV10's, and its conduction-band bottom 0.49 eV above r²SCAN+rVV10's, whose gap is 2.98 eV with the supercell's settings. Unless it is said below, a deep level stays put while those edges move, so its depth changes by that edge's shift.", "The defect's levels aren't settled, since at a charge of +2 and 0 a run didn't finish or didn't settle.", "The study goes on without counting those runs of the defect, so none of the numbers below is settled. As the Fermi level rises through the gap, the defect's charge goes from +1 to 0, then −1, then −2. (+1/0) lies 1.32 eV above the valence-band top and 2.82 eV below the conduction-band bottom. (0/−1) lies 1.91 eV above the valence-band top and 2.23 eV below the conduction-band bottom. (−1/−2) lies 2.38 eV above the valence-band top and 1.76 eV below the conduction-band bottom. But one of the defect's orbitals is on the border between those that move with their band edge and those that don't, which leaves its donor level (between 2.82 and 3.49 eV below the conduction-band bottom) unsettled.", "At a charge of 0, one H atom nearby moves 1.8 Å, and then has 1 O at 0.98 Å, while one other H atom moves 1.8 Å, and 4 atoms have between them formed 2 C–O bonds of 1.49 Å. At a charge of −1, with one unpaired electron and 55% of the atoms' spin on two O and two N, one O atom nearby moves 1.1 Å away from the site, and then has 2 H at 0.98 Å, while 2 other O atoms move 0.6 to 1.1 Å away from the site. At a charge of +1, with one unpaired electron and 57% of the atoms' spin on four C and two N, one H atom nearby moves 1.8 Å, and then has 1 O at 0.98 Å, while one other H atom moves 1.8 Å, and 4 atoms have between them formed 2 C–O bonds of 1.46 Å. At a charge of −2, one O atom nearby moves 1.1 Å away from the site, and then has 2 H at 0.98 Å, while 3 other O atoms move 0.7 to 1.1 Å.", "Formation energy, not settled: 5.16 eV with the Fermi level in mid-gap (4.00 eV at the valence-band top and 1.33 eV at the conduction-band bottom), with a chemical potential, counted from the element at 0 K, of −1.25 eV for Zn, in equilibrium with elemental C, solid C₃H₆N₆, solid ZnCO₃ from the Materials Project and solid NH₄CH₂O₂N from the Materials Project. By these energies the crystal can't form from H₂, N₂ and O₂ at 1000 K and 1 bar (−0.71 eV for H, −1.03 eV for N and −1.10 eV for O), so, of the growths that its competing phases allow, the one that needs the least of those gases is taken, whether or not it is the best. These energies put the crystal 250 meV per atom above its competing phases of other formulas, so it is taken as level with them, which narrows the chemical potentials' range or fixes them.", "At a charge of 0 the defect can capture an electron from the conduction-band bottom, which frees 2.23 eV. Its luminescence isn't settled, since its levels aren't, so these numbers are only for information. The atoms then rearrange, by 17.8 amu^½ Å in mass-weighted distance, and give 0.85 eV to phonons, so the emission peaks at 1.38 eV. Of that relaxation, 0.17 eV is the correction for the cell's size, mostly for the ions' polarisation beyond it. The motion and its forces are only those within the cell. An atom moves by 1.5 Å or more, so that distance is too long if a like site lies nearer. By the forces that set off that motion, the phonons' mean energy is 54 meV, and so the Huang–Rhys factor is 16. That makes the band 0.50 eV wide at half its height in the cold, and 0.57 eV at 300 K. The two states' parabolas cross 0.56 eV up, which is the classical barrier to capture without light. Any error in HSE06's gap passes into these energies.", "At a charge of +2 and 0 at least one starting structure didn't settle, or rearranged the whole cell, and is left out.", "The remaining notes are on the crystal's structure and ground state.", "Its volume ends 7% smaller than in the measured structure from which it began. The calculation leaves out thermal and zero-point expansion."], "on_the_method": {"known_error": "This sort of defect wasn't checked systematically, but donors' levels deeper than 0.1 eV were 0.4 eV from measured ones on average, and anion vacancies' 0.6 eV; formation energies were 0.5 eV off for Schottky and Frenkel pairs, nearly all in halides, and a like calculation of neutral oxygen vacancies was 0.8 eV off."}}, "run_times": {"this_property": ["Our DFT code, r²SCAN single point, 2 runs (47 atoms): 8 s (3×3×3 k-mesh) and 25 s (100 k-points) on 16 vCPUs (AMD EPYC).", "Our DFT code, r²SCAN single point with band energies, 3 runs (47 atoms, 3×3×3 k-mesh): from 10 s (bands at 15 k-points) to 32 s (bands at 108 k-points) on 16 vCPUs (AMD EPYC), summing to 63 s.", "Our DFT code, HSE06 single point with band energies (47 atoms, 18 k-points, bands at 4 k-points): 4.7 min on 16 vCPUs (Intel Xeon).", "Our DFT code, r²SCAN single point with band energies (47 atoms, 48 k-points, bands at 4 k-points): 6 s on 16 vCPUs (AMD EPYC).", "Our DFT code, r²SCAN DFPT Γ-point phonons, permittivity and Born charges with their ground state (47 atoms, 3×3×3 k-mesh, further k-points of its own for the field's response): 2.8 min on 16 vCPUs (Intel Xeon).", "pydefect, finite-size charge corrections, 18 runs: 2 to 4 s each on 4 vCPUs, summing to 41 s.", "Its runs, timed or not, include those on the perfect crystal, and any on an element, but not those behind its hull of competing phases."]}}